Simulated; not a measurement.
{"formula": "NiCrTiS4", "space_group": "Imma", "property": "a calculation that gave no result", "of": {"calculation": "magnetocrystalline anisotropy", "settings": {"functional": "r2SCAN", "self-consistent": false}}, "method": {"name": "magnetocrystalline anisotropy, for the crystal as relaxed in r²SCAN", "program": "dft"}, "notes": ["The remaining notes are on the crystal's structure and ground state.", "Without a U, r²SCAN can turn an insulating sulfide or selenide with moments into a metal, as r²SCAN did GaV₄S₈ in our tests, though most such metals had no gap in HSE06 either.", "r²SCAN can give a metal moments that are too large, or that the real one lacks, and can choose the wrong order."], "structure": {"cell": {"a": 7.074, "b": 7.109, "c": 9.53}, "sites": [["Ni", "4e", 0, 0.25, 0.6192], ["Cr", "4a", 0, 0, 0], ["Ti", "4c", 0.25, 0.25, 0.25], ["S", "8h", 0, 0.0125, 0.2528], ["S", "8i", 0.2285, 0.25, -0.0047]], "relaxed_in": "r²SCAN", "starting_structure": "a calculated one, made by putting other elements into a structure from the Materials Project or the Crystallography Open Database and relaxing it with the learned potential PET-OMat"}, "ground_state": {"method": "r²SCAN", "program": "dft", "energy_above_hull_meV_per_atom": 4, "magnetic_order": "ferrimagnetic"}, "notes_on_the_results": {"notes": ["The anisotropy is not settled, since the spins' response to spin–orbit coupling comes out unstable. An unstable response may be the method's fault, or the calculated collinear order may be no minimum."]}, "run_times": {"this_calculation": ["r²SCAN single point with force-theorem magnetic anisotropy, stopped by an error, 3 runs (14 atoms, 6×6×6 k-mesh, spin-polarised): 47 s to 1.9 min each on 16 vCPUs (AMD EPYC), summing to 4.0 min."]}}